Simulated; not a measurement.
{"formula": "Mg2Au6Sn", "space_group": "C2/m", "property": "relaxed structure and formation energy", "method": {"name": "r²SCAN", "program": "dft", "known_error": "On alloys and other crystals with few anions or none in our tests, it missed measured formation enthalpies by 0.05 eV per atom and volumes by 1.5% on average. Its competing phases and elements may have used any of our builds. Put on one zero, their energies agreed within 0.13 meV per atom in nine of ten, but about one magnetic run in fifty ended in another state."}, "notes": ["A learned potential took the relaxation's first steps, and DFT finished it. No distortion of lower symmetry was looked for, except any that an order of spins or orbitals brings, so the crystal may be unstable against one.", "The values with spin–orbit coupling rest on a further run, with no atom moved. All the others leave it out.", "The hull is built from a list of measured and predicted phases of these elements, in the same method. Most of those were relaxed by a learned potential and then loosely by DFT, which in a few left the potential's cell as it was.", "In our tests the cohesive energies of 22 transition metals missed by 0.4 eV per atom on average, and a compound carries its elements' errors in proportion.", "The states at the Fermi level are averaged over about 0.1 eV.", "A label such as Au1 counts that element's sites, in the structure's order.", "The formation energy is relative to hcp Mg, fcc Au and grey Sn.", "Our list of phases has no other structure of this formula, so none was compared.", "r²SCAN puts grey tin, the reference for Sn, about 0.1 eV per atom too far below white tin, the metal (against the real difference in Mehl et al., arXiv:2010.07168). So a metal's formation energy can be about 0.1 eV too high for each Sn atom, as our fit to measured intermetallics also finds, with a wide scatter. That changes its energy above the hull only where elemental Sn is a competing phase."], "caution": "Some of these results are doubtful; see the notes after them.", "values": {"formation_energy_eV_per_atom": -0.317, "energy_above_hull_meV_per_atom": 57, "cohesive_energy_eV_per_atom": 3.34, "band_gap_eV": 0.0, "states_at_fermi_level_per_eV_per_atom": 0.28, "unenhanced_sommerfeld_coefficient_mJ_per_K2_per_mol_of_atoms": 0.66, "density_g_per_cm3": 13.63, "volume_Å3_per_atom": 18.27, "magnetic_order": "none", "formation_energy_with_spin_orbit_eV_per_atom": -0.316, "band_gap_with_spin_orbit_eV": 0.0, "states_at_fermi_level_with_spin_orbit_per_eV_per_atom": 0.28, "dimensions_of_bonding": 3, "is_polar": false, "nearest_neighbours_Å": {"Mg–Au": 2.79, "Au–Sn": 2.87}, "neighbours": {"Mg": "10 Au at 2.79 to 3.07 Å", "Au1": "2 Mg at 2.83 Å, 5 Au at 2.84 to 3.02 Å and 3 Sn (1 at 2.87, 1 at 2.91 and 1 at 3.01 Å)", "Au2": "4 Mg at 2.79 to 3.07 Å, 5 Au at 2.81 to 2.98 Å and 1 Sn at 2.95 Å", "Sn": "10 Au at 2.87 to 3.01 Å"}, "shortest_distances_of_other_pairs_Å": {"Mg–Mg": 3.5, "Mg–Sn": 3.56}, "lowest_mixture_of_other_formulas": [{"formula": "MgAu3", "space_group": "Cmcm", "share_of_atoms": 0.741, "formation_energy_eV_per_atom": -0.408, "structure_is_from": "the Materials Project"}, {"formula": "AuSn", "space_group": "P6_3/mmc", "share_of_atoms": 0.148, "formation_energy_eV_per_atom": -0.13, "structure_is_from": "the Materials Project"}, {"formula": "MgAuSn", "space_group": "F-43m", "share_of_atoms": 0.111, "formation_energy_eV_per_atom": -0.473, "structure_is_from": "the Materials Project"}], "energy_above_that_mixture_meV_per_atom": 57}, "structure": {"cell": {"a": 4.934, "b": 14.749, "c": 5.139, "beta": 118.47}, "sites": [["Mg", "4g", 0, 0.334, 0], ["Au", "4i", 0.3385, 0, 0.1663], ["Au", "8j", 0.1641, 0.1722, 0.3203], ["Sn", "2c", 0, 0, 0.5]], "relaxed_in": "r²SCAN", "before_relaxation": {"source": "a calculated one from the Alexandria database", "space_group": "C2/m", "cell": {"a": 4.98, "b": 14.921, "c": 5.185, "beta": 118.5}, "sites": [["Mg", "4g", 0, 0.3344, 0], ["Au", "4i", 0.3378, 0, 0.1655], ["Au", "8j", 0.1651, 0.1722, 0.3203], ["Sn", "2c", 0, 0, 0.5]]}}, "notes_on_the_results": {"notes": ["In a separate calculation of its elastic constants at 0 K, a strain lowered the structure's energy, so it came out mechanically unstable. These values are for it undistorted.", "No lower state came from starting with parallel spins."]}, "run_times": {"relaxation_and_ground_state": ["The learned potential PET-MAD, first guess at the structure, which DFT may not use (9 atoms): 13 s on 4 vCPUs (AMD EPYC).", "r²SCAN single point, 4 runs (9 atoms): from 12 s (192 k-points, light settings) to 25 s (192 k-points, spin-polarised, light settings) on 4 vCPUs (AMD EPYC), summing to 77 s.", "r²SCAN single point (9 atoms, 600 k-points): 14 s on 16 vCPUs (AMD EPYC).", "r²SCAN relaxation, 2 runs (9 atoms, 6 steps): 17 s (320 k-points) and 25 s (600 k-points) on 16 vCPUs (AMD EPYC).", "r²SCAN single point with band energies (9 atoms, 320 k-points, bands at 465 k-points): 19 s on 16 vCPUs (AMD EPYC).", "r²SCAN single point with density of states (9 atoms, 120 k-points, 960-point k-mesh for the density of states): 9 s on 16 vCPUs (AMD EPYC).", "r²SCAN+SOC single point with density of states (9 atoms, 120 k-points, 960-point k-mesh for the density of states): 41 s on 16 vCPUs (AMD EPYC).", "Together these used 39 vCPU-minutes."]}}